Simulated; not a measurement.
{"formula": "HfCuP2", "space_group": "P4/nmm", "property": "orbital make-up of the electronic states", "method": {"name": "r²SCAN, with Löwdin's projections of the states", "program": "our DFT code", "known_error": "In our tests on 61 crystals, our DFT code and VASP agreed within 0.05 eV on a centre and 1 point on a share nine times in ten, but another choice of orbitals often changes a share by 10 to 60% of itself, and typically moves a centre by 0.1 eV, or by 0.3 for an early metal's d and 0.7 for a metal's p."}, "notes": ["Our DFT code projects the states on free atoms' orbitals, made orthogonal by Löwdin's method, and our own script averages over energy, so counts and shares are approximate.", "A shell's centre is the mean energy of the middle 80% of its filled states, over all its element's atoms, and its marks are the means around their 10% and 90% points. Its count includes its share of the bonds, so a formally empty shell has one too.", "Energies are from the Fermi level, and states are counted down to −12 eV, or −17 for Hf 5d and P 3p. A shell may have gaps between its marks, so its centre is a mean and needn't be a level. Weight in a distant band can pull a mark far out, and the centre too.", "Densities of states are of both spins, and are converged to about 5%, except beside narrow peaks and in dips. Those at the Fermi level are averaged over about 0.1 eV, so beside a steep edge they take in its tail.", "The rest of the states lies in shells that aren't named, such as most elements' outer s, or in no orbital, as between the atoms. Most metals' empty p shells aren't projected on, so their neighbours' counts and shares take in part of that weight.", "These states are calculated without spin–orbit coupling, which would split Hf 5d."], "values": {"filled_shells": {"Hf 5d": {"electrons_per_atom": 3.2, "centre_eV": -4.44, "lower_mark_eV": null, "upper_mark_eV": -1.1}, "Cu 3d": {"electrons_per_atom": 9.7, "centre_eV": -4.21, "lower_mark_eV": -5.7, "upper_mark_eV": -2.7}, "P 3p": {"electrons_per_atom": 3.7, "centre_eV": -5.01, "lower_mark_eV": -8.6, "upper_mark_eV": -1.9}}, "states_at_the_fermi_level_per_eV_per_atom": 0.3, "mean_states_per_eV_per_atom_in_ranges_from_the_fermi_level": {"−1.5 to 0 eV": 0.18, "−0.3 to 0 eV": 0.24, "0 to 0.3 eV": 0.29, "0 to 1.5 eV": 0.4}, "shares_at_the_fermi_level_percent": {"Hf 5d": 54, "P 3p": 22, "Cu 3d": 5, "the rest": 19}, "states_at_the_fermi_level_per_eV_per_atom_of_its_element": {"Hf 5d": 0.66, "Cu 3d": 0.06, "P 3p": 0.13}}, "structure": {"origin_choice": 2, "cell": {"a": 3.572, "c": 9.265}, "sites": [["Hf", "2c", 0.25, 0.25, 0.2849], ["Cu", "2a", 0.75, 0.25, 0], ["P", "2b", 0.75, 0.25, 0.5], ["P", "2c", 0.25, 0.25, 0.8243]], "relaxed_in": "r²SCAN", "starting_structure": "a calculated one from the Alexandria database"}, "ground_state": {"method": "r²SCAN", "program": "our DFT code", "energy_above_hull_meV_per_atom": 68, "magnetic_order": "none"}, "notes_on_the_results": {"notes": ["Part of Hf 5d lies far down, among the s bands, which pull its lower mark down to −10.7 eV, so that isn't given as a value.", "Within 1.5 eV of the Fermi level the density of states, per eV and atom and averaged over about 0.1 eV, is highest (0.56) at the upper end of that range. Within 1.5 eV of the Fermi level it is lowest (0.13) at −0.75 eV."]}, "run_times": {"this_property": ["Our DFT code, r²SCAN single point with density of states (8 atoms, 400 k-points, 2,268-point k-mesh for the density of states): 36 s on 4 vCPUs (AMD EPYC)."]}}